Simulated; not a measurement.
{"formula": "Rb2CdBr3Cl", "space_group": "Immm", "property": "spin–orbit splittings at the band edges", "method": {"name": "r²SCAN with spin–orbit coupling", "program": "dft", "known_error": "In our tests on 11 semiconductors with no atom heavier than tellurium, r²SCAN's split-off energies were typically 5% under the measured ones (in Carrier and Wei, arXiv:cond-mat/0403409), while its gaps are usually too narrow, and its spin splittings have had only one test against measurement (Sakano et al., arXiv:1205.3005)."}, "notes": ["The bands, and so the gap, were made self-consistent with spin–orbit coupling, with no atom moved.", "The crystal has an inversion, which with time reversal keeps every level twofold, so no band's spins are split.", "Coordinates of k are in the reciprocal axes of the conventional cell.", "The remaining notes are on the crystal's structure and ground state.", "The gap of a halide in r²SCAN+rVV10 is typically 25 to 35% too narrow, by our tests."], "values": {"r²SCAN_gap_without_the_coupling_eV": 3.23, "r²SCAN_gap_with_the_coupling_eV": 3.17, "valence_top_at": "zone-boundary point k = (0.5, 0.5, 0)", "conduction_bottom_at": "Γ", "valence_spin_splitting_meV": 0, "valence_spin_splitting_coefficient_α_eV_Å": 0, "conduction_spin_splitting_meV": 0, "conduction_spin_splitting_coefficient_α_eV_Å": 0}, "structure": {"cell": {"a": 5.217, "b": 5.42, "c": 16.896}, "sites": [["Rb", "4i", 0, 0, 0.3622], ["Cd", "2a", 0, 0, 0], ["Br", "2d", 0.5, 0, 0.5], ["Br", "4i", 0, 0, 0.1625], ["Cl", "2b", 0, 0.5, 0.5]], "relaxed_in": "r²SCAN+rVV10", "starting_structure": "a calculated one from the Alexandria database"}, "ground_state": {"method": "r²SCAN+rVV10", "program": "dft", "energy_above_hull_meV_per_atom": 17, "magnetic_order": "none"}, "notes_on_the_results": {"notes": ["Without the coupling, neither edge is a threefold level that lies clear of the other bands, so no split-off energy is given."]}, "run_times": {"this_property": ["r²SCAN single point, 2 runs (7 atoms): 5 s (36 k-points) and 15 s (147 k-points) on 4 vCPUs (Intel Xeon).", "r²SCAN single point with band energies, 3 runs (7 atoms, 36 k-points): from 8 s (bands at 15 k-points) to 13 s (bands at 63 k-points) on 4 vCPUs (Intel Xeon), summing to 31 s.", "r²SCAN+SOC single point with band energies (7 atoms, 36 k-points, with a search for the band edges over many further k-points): 8 s on 16 vCPUs (Intel Xeon).", "Together these used 5.5 vCPU-minutes."]}}